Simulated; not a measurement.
{"formula": "Li6Te2S", "space_group": "I4/mmm", "property": "band gap", "method": {"name": "HSE06, without phonons or spin–orbit coupling, but for the values that name the coupling", "program": "dft", "known_error": "In our tests on 150 semiconductors to which it gave 1 to 4 eV, HSE06 missed the measured gap by 0.3 eV on average, and was up to about 1 eV too narrow in ionic ones."}, "notes": ["The change that spin–orbit coupling makes to the gap is from HSE06 made self-consistent with it.", "In our tests on 16 gaps under 4 eV, HSE06 with the coupling was 0.2 eV narrower than measured on average, and it can be 1 eV narrower in an ionic crystal.", "Coordinates of k are in the reciprocal axes of the conventional cell."], "structure": {"cell": {"a": 4.395, "c": 18.944}, "sites": [["Li", "4d", 0, 0.5, 0.25], ["Li", "8g", 0, 0.5, 0.0736], ["Te", "4e", 0, 0, 0.3384], ["S", "2a", 0, 0, 0]], "relaxed_in": "r²SCAN", "starting_structure": "a calculated one from the Alexandria database"}, "values": {"band_gap_eV": 3.24, "gap_type": "indirect", "valence_top_at": "Γ", "conduction_bottom_at": "zone-boundary point k = (0.5, 0.5, 0)", "least_direct_gap_eV": 3.46, "least_direct_gap_at": "Γ", "band_gap_with_spin_orbit_eV": 2.98, "least_direct_gap_with_spin_orbit_eV": 3.2}, "ground_state": {"method": "r²SCAN", "program": "dft", "energy_above_hull_meV_per_atom": 39, "band_gap_eV": 2.96, "band_gap_with_spin_orbit_eV": 2.72, "magnetic_order": "none"}, "run_times": {"this_property": ["HSE06 single point with band energies, 2 runs (9 atoms): 7 s (25 k-points, bands at 1 k-point) and 8 s (64 k-points, bands at 3 k-points) on 16 vCPUs (Intel Xeon).", "HSE06+SOC single point with band energies (9 atoms, 25 k-points, bands at 1 k-point): 35 s on 16 vCPUs (Intel Xeon).", "Together these used 13 vCPU-minutes."]}}